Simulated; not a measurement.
{"formula": "Ni3O(OH)4", "space_group": "P-3m1", "property": "band gap", "method": {"name": "HSE06, without phonons or spin–orbit coupling", "program": "dft", "known_error": "In our tests on 44 magnetic insulators of 3d metals, HSE06 missed the measured gap, mostly an edge of absorption, by 0.7 eV on average, and was usually too wide."}, "notes": ["Whether the gap is direct is judged in the zone of the magnetic cell, which is twice as large as the crystal's primitive cell and folds its bands.", "Excitations within a partly filled d shell can absorb light far below this gap.", "The remaining notes are on the crystal's structure and ground state.", "r²SCAN+U+rVV10 can choose the wrong magnetic order, or give one to a crystal that really has none."], "caution": "The crystal's structure or ground state is in some doubt; see the notes after the results.", "values": {"band_gap_eV": 4.67, "gap_type": "direct", "least_direct_gap_eV": 4.67, "sizes_of_the_largest_moments_within_atomic_spheres_μB": {"Ni": 1.73}}, "structure": {"cell": {"a": 3.071, "c": 11.572}, "sites": [["Ni", "1a", 0, 0, 0], ["Ni", "2d", "1/3", "2/3", 0.3986], ["O", "1b", 0, 0, 0.5], ["O", "2d", "1/3", "2/3", 0.0892], ["O", "2d", "1/3", "2/3", 0.6896], ["H", "2d", "1/3", "2/3", 0.1723], ["H", "2d", "1/3", "2/3", 0.7729]], "relaxed_in": "r²SCAN+U+rVV10 (U = 2.4 eV on Ni)", "starting_structure": "a calculated one from the Open Quantum Materials Database"}, "ground_state": {"method": "r²SCAN+U+rVV10", "program": "dft", "energy_above_hull_meV_per_atom": 17, "band_gap_eV": 3.49, "magnetic_order": "antiferromagnetic", "kind_of_order_is_decided_in_this_method": false}, "notes_on_the_results": {"notes": ["The remaining notes are on the crystal's structure and ground state.", "The magnetic order is undecided, since the lowest states are too close to rank with confidence.", "The gap depends on the order: in r²SCAN+U+rVV10 and on the same k-points, another state, with a net moment of 2.0 μB per formula unit, has a gap that is 0.07 eV narrower."]}, "run_times": {"this_property": ["HSE06 single point with band energies (24 atoms, 36 k-points, bands at 3 k-points, spin-polarised): 42 s on 16 vCPUs (AMD EPYC)."]}}